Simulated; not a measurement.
{"formula": "NaSrB5O9", "space_group": "P2_1/c", "property": "spin–orbit splittings at the band edges", "method": {"name": "r²SCAN with spin–orbit coupling", "program": "dft", "known_error": "In our tests on 11 semiconductors with no atom heavier than tellurium, r²SCAN's split-off energies were typically 5% under the measured ones (in Carrier and Wei, arXiv:cond-mat/0403409), while its gaps are usually too narrow, and its spin splittings have had only one test against measurement (Sakano et al., arXiv:1205.3005)."}, "notes": ["The bands, and so the gap, were made self-consistent with spin–orbit coupling, with no atom moved.", "The crystal has an inversion, which with time reversal keeps every level twofold, so no band's spins are split.", "Coordinates of k are in the reciprocal axes of the conventional cell.", "The remaining notes are on the crystal's structure and ground state.", "The gap in r²SCAN is typically 20 to 30% too narrow, by our tests."], "values": {"r²SCAN_gap_without_the_coupling_eV": 5.89, "r²SCAN_gap_with_the_coupling_eV": 5.89, "valence_top_at": "near k = (0.08, 0, −0.25)", "conduction_bottom_at": "Γ", "valence_spin_splitting_meV": 0, "valence_spin_splitting_coefficient_α_eV_Å": 0, "conduction_spin_splitting_meV": 0, "conduction_spin_splitting_coefficient_α_eV_Å": 0}, "structure": {"cell": {"a": 6.491, "b": 13.95, "c": 8.04, "beta": 106.77}, "sites": [["Na", "4e", 0.0345, 0.085, 0.3497], ["Sr", "4e", 0.3989, 0.7287, 0.4399], ["B", "4e", 0.0558, 0.1441, 0.8685], ["B", "4e", 0.0867, 0.2479, 0.6243], ["B", "4e", 0.287, 0.5498, 0.7362], ["B", "4e", 0.3395, 0.1125, 0.7291], ["B", "4e", 0.4061, 0.5572, 0.1626], ["O", "4e", 0.0167, 0.726, 0.7549], ["O", "4e", 0.0119, 0.1715, 0.0311], ["O", "4e", 0.0727, 0.5588, 0.7002], ["O", "4e", 0.2496, 0.1916, 0.6003], ["O", "4e", 0.2698, 0.0208, 0.6449], ["O", "4e", 0.2813, 0.1268, 0.8872], ["O", "4e", 0.3323, 0.6469, 0.1433], ["O", "4e", 0.3719, 0.0393, 0.2921], ["O", "4e", 0.4215, 0.6248, 0.7268]], "relaxed_in": "r²SCAN", "starting_structure": "a calculated one from the Materials Project"}, "ground_state": {"method": "r²SCAN", "program": "dft", "energy_above_hull_meV_per_atom": 0, "magnetic_order": "none"}, "notes_on_the_results": {"notes": ["Without the coupling, neither edge is a threefold level that lies clear of the other bands, so no split-off energy is given."]}, "run_times": {"this_property": ["r²SCAN+SOC single point with band energies (64 atoms, 12 k-points, with a search for the band edges over many further k-points): 47 s on 16 vCPUs (AMD EPYC)."]}}